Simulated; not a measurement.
{"formula": "MnTeSe4", "space_group": "C2/m", "property": "magnetocrystalline anisotropy and orbital moments", "method": {"name": "r²SCAN with spin–orbit coupling, in the projected form, by second variation, summed by tetrahedra", "program": "dft", "known_error": "On 20 ferromagnetic metals in our tests, given their measured structures and orders, it had the measured easy direction for 16 and the anisotropy constant within a factor of two for 10, but another order can reverse its sign. r²SCAN has no unique form for spins that can tilt. On 60 random magnets with small cells, in the DFT code but with smearing, older PAW data and coarser k-meshes, the spin–orbit part in its multicollinear form, which we trust less, differed from the projected form's by a median of 21%, and had the other sign for 6. In the projected form, second variation came within 10% of self-consistent runs for 56 of the 58 of those that had both."}, "notes": ["The anisotropy field is 2K/M, the magnetic hardness is √(K/μ₀M²), and the bound on the energy product is for a coercivity as large as that field.", "The anisotropy is for 0 K, and includes the dipolar energy. We haven't tested the orbital moments against measurements.", "An element's sites are numbered as they come in the structure.", "The remaining notes are on the crystal's structure and ground state.", "Without a U, r²SCAN+rVV10 can turn an insulating sulfide or selenide with moments into a metal, as r²SCAN did GaV₄S₈ in our tests, though most such metals had no gap in HSE06 either.", "r²SCAN+rVV10 can give a metal moments that are too large, or that the real one lacks, and can choose the wrong order."], "caution": "The crystal's structure or ground state is in some doubt; see the notes after the results.", "values": {"anisotropy_constant_MJ_per_m3": 0.6, "anisotropy_energy_meV_per_magnetic_atom": 0.55, "easy_axis": "[1 0 −0.57]", "hard_axis": "[104]", "direction_is_clear_of_the_k_point_error": true, "anisotropy_field_T": 6.3, "magnetic_hardness_parameter": 3.62, "bound_on_the_energy_product_kJ_per_m3": 11, "spin_magnetisation_T": 0.24, "orbital_moments_μB": {"spins along [1 0 −0.57]": {"Mn": 0.041, "Se1": 0.012, "Se2": 0.013}, "spins along b": {"Mn": 0.032, "Se1": 0.01, "Se2": 0.014}}}, "structure": {"cell": {"a": 12.159, "b": 3.732, "c": 6.569, "beta": 100.35}, "sites": [["Mn", "2a", 0, 0, 0], ["Te", "2d", 0, 0.5, 0.5], ["Se", "4i", 0.1311, 0, 0.342], ["Se", "4i", 0.3789, 0, 0.1]], "relaxed_in": "r²SCAN+rVV10", "starting_structure": "a calculated one from the Open Quantum Materials Database"}, "ground_state": {"method": "r²SCAN+rVV10", "program": "dft", "energy_above_hull_meV_per_atom": 52, "magnetic_order": "ferromagnetic", "kind_of_order_is_decided_in_this_method": false}, "notes_on_the_results": {"notes": ["Spin–orbit coupling is added to the collinear state by second variation. In r²SCAN the spin moments within atomic spheres are Mn 3.36, Te 0.03, Se1 −0.08, Se2 −0.13 μB.", "The easiest direction is [1 0 −0.57]. Spins along b cost 0.55 meV per magnetic atom more, and along [104], the hardest, 0.71. The barrier between the first two is K = 0.60 MJ/m³, to within about 0.02 from the k-points and how they are summed.", "In meV per magnetic atom, the energy along b less that along [1 0 −0.57] is made of +0.58 from spin–orbit coupling in second variation with smearing, +0.00 from removing the smearing and −0.03 from the dipolar fields between the atoms (without a sample's shape). Half the change in each element's spin–orbit energy is Mn +0.01, Te +0.07, Se +0.50. That splits what two elements cause together equally between them, and would add up to the first part if second order were exact.", "Orbital moments are means over a site's atoms, projected on orthogonalised (Löwdin) atomic orbitals, in second variation, and positive where parallel to the atom's spin.", "The dipolar part is summed over the spin density of the run without spin–orbit coupling. It leaves out each atom's field on itself, taking an atom to be all the points that lie nearest to it.", "In its projected form, r²SCAN sees the spin density only along the direction that is being tested, so a tilt of the spins away from that direction has no exchange field.", "The finest k-mesh has 2,400 points. The directions' energies are summed on it by tetrahedra, which have no smearing but converge more slowly with the k-mesh. The density, the spin and orbital moments and the elements' shares have a Gaussian smearing of 0.1 eV. The PAW data and the cutoff, of 528 eV, are the defaults of the DFT code.", "The remaining notes are on the crystal's structure and ground state.", "The crystal's relaxation began in space group P-1 with 6 atoms in the primitive cell, and ended within 0.03 Å of the higher symmetry of space group C2/m.", "The magnetic order is undecided, since the lowest states are too close to rank with confidence."]}, "run_times": {"this_property": ["r²SCAN single point (6 atoms, 300 k-points, spin-polarised): 26 s on 8 vCPUs (Intel Xeon).", "NumPy and SciPy, dipolar sum over the spin density: 3 s on 8 vCPUs (Intel Xeon).", "r²SCAN single point with force-theorem magnetic anisotropy, continued from the converged state (6 atoms, 300 k-points, 2,400-point k-mesh for the non-self-consistent bands, spin-polarised): 3.7 min on 8 vCPUs (Intel Xeon).", "Together these used 33 vCPU-minutes."]}}